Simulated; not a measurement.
{"formula": "Sr2MgBiSb", "space_group": "Cmc2_1", "property": "large polarons", "method": {"name": "r²SCAN+rVV10, by Fröhlich's model and Feynman's solution of it, from the band masses, the Born charges and the vibrations at Γ, with the response to a field in r²SCAN", "program": "dft", "known_error": "In our tests on six simple semiconductors and halides, the electrons' coupling lay within 20% of the value that follows from measurements in five (listed by Devreese, arXiv:cond-mat/0004497) and was half of it in CuCl (whose measured phonon we took from memory), and holes, edges of d or f bands and compounds of Pb, Bi or Po weren't tested."}, "notes": ["Spin–orbit coupling is left out. Where an edge is made of the levels of Bi or Sb, other than s levels, it can change that carrier's mass severalfold, and the other values change with the mass.", "Masses are in electron masses, at the polar phonons' energy from each band edge, and α is the Fröhlich coupling. The model leaves out short-range forces, which can trap a carrier whatever its α.", "Here k is in the reciprocal vectors of the cell that is given.", "The remaining notes are on the crystal's structure and ground state.", "Without spin–orbit coupling, the gap in r²SCAN+rVV10 of a compound of Pb, Bi or Po can be far wider than the real one, as it is in PbTe and Bi₂Te₃.", "With spin–orbit coupling a gap in r²SCAN+rVV10 is usually too narrow, so it needn't be nearer the real one than the gap without."], "caution": "Some of these results are doubtful; see the notes after them.", "structure": {"cell": {"a": 4.802, "b": 17.878, "c": 8.069}, "sites": [["Sr", "4a", 0, 0.0297, 0], ["Sr", "4a", 0, 0.2056, 0.3367], ["Mg", "4a", 0, 0.4046, 0.1571], ["Bi", "4a", 0, 0.4336, 0.7879], ["Sb", "4a", 0, 0.1708, 0.7431]], "relaxed_in": "r²SCAN+rVV10", "starting_structure": "a calculated one from the Open Quantum Materials Database"}, "values": {"electron_frohlich_coupling": 0.714, "electron_polaron_binding_meV": 14, "electron_polaron_mass_m_e": 0.34, "hole_frohlich_coupling": 0.872, "hole_polaron_binding_meV": 17, "hole_polaron_mass_m_e": 0.64, "mean_longitudinal_polar_phonon_meV": 19}, "ground_state": {"method": "r²SCAN+rVV10", "program": "dft", "energy_above_hull_meV_per_atom": 1, "magnetic_order": "none"}, "notes_on_the_results": {"notes": ["ε∞ is 8.99 and ε₀ is 14.7, and 1/ε∞ − 1/ε₀, as a mean over directions, is 0.0434. The longitudinal polar modes that screen most lie between 15 and 32 meV.", "Electrons, at the zone-boundary point k = (0, 1, 0): the conductivity mass is 0.30, and α uses ⟨√m⟩² = 0.37. Summed over the polar modes, α is 0.71, and with a mean phonon of 19 meV the length √(ħ/2mω) is 23.3 Å. The polaron is bound by 13.8 meV, and its mass is 0.34. With the band's anisotropy, the coupling adds to the polaron's mass, to first order, as α = 0.89 would in a round band. By direction and band, the masses run from about 0.13 to 0.78 or more, so one mass stands for them only roughly.", "Holes, at a point near k = (0.03, 0.13, 0): the conductivity mass is 0.54, and α uses ⟨√m⟩² = 0.57. Summed over the polar modes, α is 0.87, and with a mean phonon of 19 meV the length √(ħ/2mω) is 18.6 Å. The polaron is bound by 17.1 meV, and its mass is 0.64. With the band's anisotropy, the coupling adds to the polaron's mass, to first order, as α = 0.96 would in a round band. By direction and band, the masses run from about 0.34 to 1.3 or more, so one mass stands for them only roughly.", "Each band within 0.12 eV of an edge is calculated out to 0.4 Å⁻¹ from it, and interpolated smoothly between the calculated directions. The conductivity mass is from the carriers' mean squared speed in those bands, by Boltzmann's weights. Their kT is set to two fifths of the phonons' energy, so that a parabolic band's current would be carried at that energy.", "For the coupling and the range of masses, a band is taken as a parabola in each direction, which understates α and the polaron's mass where it flattens further out. Where it doesn't reach the phonons' energy, the parabola is fitted where it comes nearest to that, and is rough. In the coupling, a split-off band counts by its Boltzmann factor at 300 K, or is left out if it's over 0.04 eV away and flat in some direction. A polaron's mass is the conductivity mass times the factor that Feynman's whole solution gives for the ellipsoid that best fits its band.", "With so narrow a calculated gap, ε∞ and a light band's mass can be far off, and the polarons' values with them."]}, "run_times": {"this_property": ["r²SCAN+rVV10 finite-difference Γ-point phonons with their ground state (10 atoms, 80 k-points): 92 s on 16 vCPUs (AMD EPYC).", "r²SCAN DFPT permittivity and Born charges with their ground state (10 atoms, 80 k-points, further k-points of its own for the field's response): 59 s on 16 vCPUs (AMD EPYC).", "r²SCAN+rVV10 single point with band energies, 2 runs (10 atoms, 36 k-points): 12 s (bands at 56 k-points) and 16 s (bands at 197 k-points) on 16 vCPUs (AMD EPYC).", "r²SCAN+rVV10 single point with band energies (10 atoms, 36 k-points, bands at 1 k-point): 16 s on 4 vCPUs (AMD EPYC).", "Together these used 49 vCPU-minutes."]}}